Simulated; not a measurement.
{"series": "Adatoms on Cu(100) with Pb in a quarter of its top layer", "what_changes": "the adatom", "about": "These values are gathered from the members' own records, and the series may have further members that aren't given here. A pair of members is compared in the methods that have both. The methods disagree on it if two put it in opposite orders, each by more than any stated margin, and it's otherwise too close to tell if one is within that margin. Signs are counted likewise. A percentage is null where the mean size is within the margin. Agreement between methods doesn't show that they're right.", "quantities": [{"quantity": "adsorption energy, in eV", "methods_and_checks": ["Plane-wave PAW in the DFT code. Sites and paths were searched on a learned potential that was corrected to each member's first method, and were converged in every semilocal one, while any hybrid's values are single points. An adsorption energy is from the clean slab and the free atom, and is negative where the atom binds. Against 26 measured adsorption energies of metal atoms, nearly all on metals, r²SCAN+rVV10's median error is 26% (0.53 eV; always guessing the measured median gives 15%), and it binds too strongly in 21. That misses our mark of 10%."], "members": [{"member": "Co", "note": "Its own record lists a doubt, and the adatom is only metastable on the surface. A rearranged structure has an adsorption energy of -4.03 eV in r²SCAN+rVV10.", "r²SCAN+rVV10": -3.058, "PBEsol": -3.406, "RPBE": -2.338}, {"member": "Cu", "note": "Its own record lists a doubt, and the adatom is only metastable on the surface. A rearranged structure has an adsorption energy of -3.82 eV in r²SCAN+rVV10.", "r²SCAN+rVV10": -3.039, "PBEsol": -3.005, "RPBE": -2.164}, {"member": "Mo", "note": "Its own record lists a doubt, and the adatom is only metastable on the surface. A rearranged structure has an adsorption energy of -3.82 eV in r²SCAN+rVV10.", "r²SCAN+rVV10": -2.367}], "agreement": {"margin": 0.02, "all methods": {"on_each_member's_sign": {"agree": 2, "disagree": 0}, "on_each_pair's_order": {"agree": 0, "disagree": 0, "too_close_to_tell": 1}}, "PBEsol against r²SCAN+rVV10": {"on_each_member's_sign": {"agree": 2, "disagree": 0}, "on_each_pair's_order": {"agree": 0, "disagree": 0, "too_close_to_tell": 1}, "mean_difference": -0.157, "mean_absolute_difference_as_percent_of_the_mean_size": 6.3, "mean_absolute_difference_in_changes_between_members_as_percent_of_their_mean_size": null}, "RPBE against r²SCAN+rVV10": {"on_each_member's_sign": {"agree": 2, "disagree": 0}, "on_each_pair's_order": {"agree": 0, "disagree": 0, "too_close_to_tell": 1}, "mean_difference": 0.797, "mean_absolute_difference_as_percent_of_the_mean_size": 26.2, "mean_absolute_difference_in_changes_between_members_as_percent_of_their_mean_size": null}}}]}